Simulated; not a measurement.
{"material": "Sr(111) on TaN-ended Ta₂N(10−11) (ε-Fe₂N structure)", "family": "metal films on conducting carbides and nitrides", "design": {"metal": "Sr(111)", "substrate": "Ta2N(10-11):TaN"}, "interface": "Sr(111) on TaN-ended Ta₂N(10−11) (ε-Fe₂N structure)", "metal_structure": "fcc", "model": "A clean film on a clean face, at 0 K. It is strained to a common cell with at least six of its atoms to a layer, and never to a smaller one or a multiple of that, even where the two lattices match, so it usually meets the face at many different sites. The work of adhesion is the work to part them, or twice the metal's surface energy if that is less. The contact angle follows from it by the Young–Dupré equation.", "method": "r²SCAN+rVV10 with PAW at 450 eV, in the DFT code. The learned potential PET-MAD searched for the face's reconstruction and the film's placing, and DFT relaxed the lowest that it found, with the ceramic's lower half held and the film's outer layers rigid. There is no dipole correction. Each material's crystal and surface energy, and an insulator's band edges, were calculated once beforehand, and aren't among this design's timed runs.", "check_against_measurements": {"summary": "The work of adhesion was compared with published wetting, mostly read at second hand (Samsonov 1980, Xiao 1996, Nicholas 1998, Frage 2002, and others). Nearly all is of liquid drops, whose works were divided by 0.78, the median ratio of the liquids' measured tensions to the calculated surface energies. Only six pairs on these crystals were scored, too few for a verdict. Changes between Ag, Cu, Co and Ni on TiN were 0.89 J/m² off, against 1.68 for predicting none. The one change of substrate was 2.7 J/m² off, against a single doubtful angle for Co on ZrN, so the least change is supported only for a change of metal. On TiN and TiC, Ag, Cu, Co and Sn came out 0.5 to 1.2 J/m² too high. Pairs that reacted in the laboratory or were disputed were left out, though some are allowed here, such as Co on TiC. The angle was not scored, and the height is unchecked. Those six are all on the rock salt structure. Two that were found later, Cu on Mo₂C and Ag on Ti₂SnC, were missed by 0.1 and 0.2 J/m². The second was calculated to wet fully, so its value is just twice silver's surface energy. The other structures are unchecked, as are films of Sb, Bi and compounds.", "properties": {"work of adhesion": {"bar": "missed, with an error in a change of 1.30 J/m² where at most 0.45 was allowed, on 4 independent changes where 8 were needed", "least_change_taken_as_resolved": "1.5 J/m²"}}}, "warnings": ["This face's ending names its highest atoms, or an ionic crystal's highest cation, which needn't make up its whole outer plane.", "To fit the cell, the film is strained by over 7% in one direction, far more than a thick film would hold. The work to part is that strained film's, while the metal's surface energy, which sets the contact angle and caps the work of adhesion, is the unstrained one."], "caution": "Some of these results are doubtful; see the notes after them.", "work_of_adhesion_J_per_m2": 0.86, "work_to_part_J_per_m2": 1.81, "work_to_part_before_sides_relax_J_per_m2": 2.04, "work_to_part_by_PET_MAD_J_per_m2": 1.5, "given_back_as_sides_relax_J_per_m2": {"film": 0.18, "ceramic": 0.05}, "contact_angle_degrees": 0, "metal_surface_energy_J_per_m2": 0.43, "ceramic_surface_energy_mean_of_both_faces_J_per_m2": 3.28, "first_layer_above_highest_ceramic_atom_angstrom": 2.09, "first_layer_to_nearest_ceramic_atom": {"Sr–Ta": {"least_angstrom": 3.22, "mean_angstrom": 3.33, "film_atoms": 7, "film_atoms_near_the_least": 7, "near_means_within_angstrom": 0.35}, "Sr–N": {"least_angstrom": 2.51, "mean_angstrom": 2.87, "film_atoms": 7, "film_atoms_near_the_least": 6, "near_means_within_angstrom": 0.35}}, "in_the_top_angstrom_of_a_cell_of_the_bare_face": "2 N and 2 Ta", "area_angstrom2": 106.4, "film_principal_strains": [0.0523, -0.0936], "angle_as_laid_between_film_shortest_in_plane_bond_and_face_shortest_repeat_degrees": 13.0, "k_mesh": [4, 2, 1], "crystals": ["Ta₂N is indexed in P-31m, with a = 5.279 Å, c = 4.921 Å, as DFT relaxed it. It started from the Materials Project's entry mp-1079438, which PET-MAD relaxed first."], "structure_relaxed_by_PET_MAD": {"cell_angstrom": [[-5.286, 4.913, 0.0], [-11.078, -9.826, 0.0], [0.0, 0.0, 32.956]], "elements": ["Ta", "Ta", "Ta", "Ta", "Ta", "Ta", "Ta", "Ta", "Ta", "N", "N", "N", "Ta", "Ta", "Ta", "N", "N", "N", "Ta", "Ta", "Ta", "N", "N", "N", "Ta", "Ta", "Ta", "Ta", "Ta", "Ta", "Ta", "Ta", "Ta", "Ta", "Ta", "Ta", "N", "N", "N", "Ta", "Ta", "Ta", "N", "N", "N", "Ta", "Ta", "Ta", "N", "N", "N", "Ta", "Ta", "Ta", "Ta", "Ta", "Ta", "Ta", "Ta", "Ta", "Ta", "Ta", "Ta", "N", "N", "N", "Ta", "Ta", "Ta", "N", "N", "N", "Ta", "Ta", "Ta", "N", "N", "N", "Ta", "Ta", "Ta", "Sr", "Sr", "Sr", "Sr", "Sr", "Sr", "Sr", "Sr", "Sr", "Sr", "Sr", "Sr", "Sr", "Sr", "Sr", "Sr", "Sr", "Sr", "Sr", "Sr", "Sr", "Sr", "Sr", "Sr", "Sr", "Sr", "Sr", "Sr"], "positions_angstrom": [[-9.356, -3.283, 5.5], [-11.287, -8.196, 5.5], [-7.426, 1.63, 5.5], [-11.977, -2.789, 5.998], [-2.83, 2.124, 5.998], [-4.76, -2.789, 5.998], [-9.0, -5.879, 6.497], [-5.138, 3.947, 6.497], [-7.069, -0.966, 6.497], [-6.941, -5.761, 6.634], [-14.158, -5.761, 6.634], [-5.01, -0.848, 6.634], [-10.133, -0.786, 6.986], [-12.064, -5.699, 6.986], [-2.916, -0.786, 6.986], [-8.636, -2.254, 7.172], [-10.567, -7.167, 7.172], [-6.705, 2.659, 7.172], [-14.401, -3.817, 7.468], [-5.253, 1.096, 7.468], [-7.184, -3.817, 7.468], [-12.257, -3.701, 7.834], [-3.11, 1.212, 7.834], [-5.041, -3.701, 7.834], [-10.11, -3.59, 8.128], [-12.04, -8.503, 8.128], [-8.179, 1.324, 8.128], [-12.45, -1.741, 8.697], [-14.381, -6.654, 8.697], [-5.233, -1.741, 8.697], [-8.184, -1.52, 9.16], [-10.115, -6.433, 9.16], [-6.253, 3.393, 9.16], [-12.456, -4.559, 9.782], [-3.309, 0.354, 9.782], [-5.24, -4.559, 9.782], [-10.319, -4.453, 10.05], [-1.171, 0.46, 10.05], [-8.388, 0.46, 10.05], [-15.391, -4.353, 10.32], [-6.24, 0.558, 10.327], [-8.17, -4.351, 10.322], [-6.691, -5.863, 10.636], [-13.91, -5.856, 10.646], [-4.754, -0.948, 10.646], [-10.523, -2.485, 10.975], [-12.467, -7.402, 10.975], [-3.312, -2.497, 10.982], [-8.374, -2.412, 11.169], [-10.322, -7.326, 11.169], [-6.458, 2.489, 11.184], [-8.196, -7.179, 11.421], [-4.333, 2.644, 11.418], [-6.247, -2.266, 11.441], [-8.515, -0.447, 11.981], [-10.476, -5.36, 11.964], [-1.328, -0.458, 11.97], [-6.314, -5.057, 12.595], [-13.561, -5.069, 12.623], [-4.365, -0.161, 12.615], [-8.564, -3.289, 13.195], [-10.524, -8.199, 13.18], [-6.628, 1.633, 13.221], [-13.655, -3.135, 13.48], [-4.479, 1.776, 13.438], [-6.393, -3.148, 13.493], [-11.527, -3.142, 13.605], [-2.366, 1.767, 13.627], [-4.258, -3.144, 13.686], [-9.994, -4.604, 13.981], [-0.823, 0.277, 13.968], [-8.02, 0.267, 14.019], [-8.492, -6.08, 14.082], [-4.608, 3.691, 14.142], [-6.512, -1.204, 14.13], [-11.703, -1.253, 14.552], [-13.609, -6.152, 14.635], [-4.44, -1.204, 14.553], [-9.621, -1.067, 14.454], [-11.536, -5.943, 14.486], [-2.358, -1.021, 14.547], [-11.816, 0.707, 16.19], [-9.757, 4.104, 17.076], [-8.026, 0.403, 16.817], [-14.011, -3.796, 16.152], [-15.355, 1.275, 16.632], [-22.118, -1.583, 17.417], [-18.181, -2.622, 17.0], [-13.012, 2.484, 20.285], [-9.189, 1.777, 20.536], [-10.665, 5.975, 20.655], [-15.497, -1.095, 20.251], [-16.887, 3.186, 20.243], [-17.964, -4.518, 20.693], [-19.366, -0.314, 20.488], [-14.383, 4.42, 23.954], [-10.535, 3.718, 23.954], [-6.687, 3.017, 23.954], [-16.793, 0.911, 23.954], [-12.945, 0.209, 23.954], [-19.203, -2.598, 23.954], [-15.355, -3.3, 23.954], [-10.859, 1.145, 27.456], [-12.297, 5.356, 27.456], [-8.449, 4.654, 27.456], [-13.269, -2.364, 27.456], [-14.707, 1.847, 27.456], [-20.965, -0.961, 27.456], [-17.117, -1.663, 27.456]]}, "structure_relaxed_by_DFT": {"cell_angstrom": [[-5.286, 4.913, 0.0], [-11.078, -9.826, 0.0], [0.0, 0.0, 32.956]], "elements": ["Ta", "Ta", "Ta", "Ta", "Ta", "Ta", "Ta", "Ta", "Ta", "N", "N", "N", "Ta", "Ta", "Ta", "N", "N", "N", "Ta", "Ta", "Ta", "N", "N", "N", "Ta", "Ta", "Ta", "Ta", "Ta", "Ta", "Ta", "Ta", "Ta", "Ta", "Ta", "Ta", "N", "N", "N", "Ta", "Ta", "Ta", "N", "N", "N", "Ta", "Ta", "Ta", "N", "N", "N", "Ta", "Ta", "Ta", "Ta", "Ta", "Ta", "Ta", "Ta", "Ta", "Ta", "Ta", "Ta", "N", "N", "N", "Ta", "Ta", "Ta", "N", "N", "N", "Ta", "Ta", "Ta", "N", "N", "N", "Ta", "Ta", "Ta", "Sr", "Sr", "Sr", "Sr", "Sr", "Sr", "Sr", "Sr", "Sr", "Sr", "Sr", "Sr", "Sr", "Sr", "Sr", "Sr", "Sr", "Sr", "Sr", "Sr", "Sr", "Sr", "Sr", "Sr", "Sr", "Sr", "Sr", "Sr"], "positions_angstrom": [[-9.356, -3.283, 5.5], [-11.287, -8.196, 5.5], [-7.426, 1.63, 5.5], [-11.977, -2.789, 5.998], [-2.83, 2.124, 5.998], [-4.76, -2.789, 5.998], [-9.0, -5.879, 6.497], [-5.138, 3.947, 6.497], [-7.069, -0.966, 6.497], [-6.941, -5.761, 6.634], [-14.158, -5.761, 6.634], [-5.01, -0.848, 6.634], [-10.133, -0.786, 6.986], [-12.064, -5.699, 6.986], [-2.916, -0.786, 6.986], [-8.636, -2.254, 7.172], [-10.567, -7.167, 7.172], [-6.705, 2.659, 7.172], [-14.401, -3.817, 7.468], [-5.253, 1.096, 7.468], [-7.184, -3.817, 7.468], [-12.257, -3.701, 7.834], [-3.11, 1.212, 7.834], [-5.041, -3.701, 7.834], [-10.11, -3.59, 8.128], [-12.04, -8.503, 8.128], [-8.179, 1.324, 8.128], [-12.45, -1.741, 8.697], [-14.381, -6.654, 8.697], [-5.233, -1.741, 8.697], [-8.184, -1.52, 9.16], [-10.115, -6.433, 9.16], [-6.253, 3.393, 9.16], [-12.456, -4.559, 9.782], [-3.309, 0.354, 9.782], [-5.24, -4.559, 9.782], [-10.319, -4.453, 10.05], [-1.171, 0.46, 10.05], [-8.388, 0.46, 10.05], [-15.393, -4.35, 10.301], [-6.242, 0.559, 10.308], [-8.173, -4.351, 10.309], [-6.7, -5.883, 10.62], [-13.914, -5.878, 10.62], [-4.761, -0.97, 10.617], [-10.52, -2.492, 10.944], [-12.46, -7.41, 10.945], [-3.306, -2.506, 10.962], [-8.386, -2.411, 11.16], [-10.335, -7.331, 11.164], [-6.464, 2.486, 11.174], [-8.206, -7.191, 11.413], [-4.334, 2.636, 11.407], [-6.251, -2.278, 11.426], [-8.547, -0.452, 11.971], [-10.495, -5.362, 11.957], [-1.354, -0.466, 11.954], [-6.357, -5.085, 12.568], [-13.59, -5.094, 12.584], [-4.404, -0.187, 12.57], [-8.583, -3.288, 13.162], [-10.536, -8.201, 13.161], [-6.635, 1.63, 13.197], [-13.698, -3.145, 13.447], [-4.513, 1.759, 13.401], [-6.437, -3.159, 13.451], [-11.578, -3.12, 13.539], [-2.406, 1.789, 13.571], [-4.309, -3.125, 13.628], [-10.015, -4.596, 13.98], [-0.849, 0.29, 13.97], [-8.051, 0.282, 14.005], [-8.535, -6.077, 14.087], [-4.661, 3.69, 14.134], [-6.569, -1.203, 14.1], [-11.739, -1.287, 14.588], [-13.657, -6.178, 14.616], [-4.491, -1.207, 14.534], [-9.694, -1.016, 14.405], [-11.616, -5.881, 14.429], [-2.434, -0.977, 14.47], [-11.878, 0.708, 16.2], [-9.83, 4.239, 16.99], [-8.07, 0.497, 16.74], [-14.01, -3.849, 16.124], [-15.402, 1.283, 16.555], [-22.168, -1.537, 17.43], [-18.132, -2.601, 16.932], [-12.989, 2.541, 20.168], [-9.139, 1.833, 20.468], [-10.628, 6.004, 20.605], [-15.462, -1.047, 20.068], [-16.859, 3.273, 20.196], [-17.925, -4.451, 20.627], [-19.326, -0.254, 20.361], [-14.407, 4.447, 23.869], [-10.559, 3.745, 23.869], [-6.711, 3.044, 23.869], [-16.817, 0.938, 23.869], [-12.969, 0.236, 23.869], [-19.227, -2.572, 23.869], [-15.379, -3.273, 23.869], [-10.883, 1.172, 27.371], [-12.321, 5.383, 27.371], [-8.473, 4.681, 27.371], [-13.293, -2.338, 27.371], [-14.731, 1.874, 27.371], [-20.989, -0.934, 27.371], [-17.141, -1.636, 27.371]]}, "work_of_adhesion_is_capped": "The calculated work to part is larger than the metal's own work of cohesion, so the work of adhesion is the latter. The work to part is the interface's, and a margin of under about 0.1 J/m² doesn't settle which would break first.", "notes_on_the_results": {"warnings": ["The first layer's atoms have moved sideways against one another by 1.7 Å in rms, so that layer has turned or rearranged under the rest of the film, and the results are for that structure. In PET-MAD this placing takes 1.50 J/m² to part, against a median of 1.50 for all 16."]}, "run_times": ["search of a film's placings with PET-MAD (109 atoms): 95 s on 16 vCPUs (AMD EPYC).", "r²SCAN+rVV10 relaxation of a slab, 5 runs (28 to 109 atoms): 34 to 446 s each on 16 vCPUs (AMD EPYC, Intel Xeon)."]}